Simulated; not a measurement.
{"formula": "Sc2ZrZn5", "space_group": "Amm2", "property": "optical response and colour of a metal", "method": {"name": "r²SCAN", "program": "dft", "known_error": "In our tests on 21 metals, its reflectance near 633 nm missed the measured one by 4 percentage points in the median, but by 19 to 28 in copper, TiN and AuAl₂, and in an earlier test by 38 in VN."}, "notes": ["The spectrum is that of independent particles, without local fields or spin–orbit coupling. The free electrons' damping isn't calculated, but taken as 0.1 eV. The transitions between bands are smeared by 0.1 eV, and their lifetimes, which would smooth peaks and dips, are left out.", "A reflectance is a flat surface's at normal incidence, and the colour is that of its mirror reflection in daylight. They and ε are means over polarisations. The film is free-standing and has that mean ε, and the sunlight is AM1.5G. The sphere is far smaller than the wavelength, and a value for a range is a mean over photon energy.", "The lowest plasmon is taken as the first energy at which ε₁ rises through zero with an ε₂ under 2, or under 5 if that zero is sharp. The strongest peak of energy loss can lie far higher. Over 8 eV ε₁ often grazes zero, so the plasmon can be many eV wide, and another zero could have counted. Its energy hasn't been tested against measurement."], "caution": "The crystal's structure or ground state is in some doubt; see the notes after the results.", "values": {"unscreened_plasma_energy_of_free_electrons_eV": 3.2, "least_unscreened_plasma_energy_over_polarisations_eV": 2.66, "polarisation_of_plasmon_and_onset": "along b", "lowest_plasmon_eV": 14.03, "interband_onset_eV": null, "reflectance_percent": {"450 nm": 47, "550 nm": 50, "633 nm": 55, "650 nm": 56}, "permittivity_at_633_nm": {"ε1": -2.9, "ε2": 18}, "interband_ε2": {"0.5 eV": 50, "0.75 eV": 41, "1 eV": 39, "1.25 eV": 31, "1.5 eV": 25, "2 eV": 17, "3 eV": 14, "5 eV": 9.3}, "plasmonic_quality_−ε1/ε2_at_633_nm": 0.16, "colour_CIELAB": {"L*": 76, "a*": 3, "b*": 3, "C*": 5}, "sunlight_absorbed_by_an_opaque_piece_percent": 43, "daylight_through_a_10_nm_film_percent": 29, "width_of_hyperbolic_range_eV": 0.0, "absorption_of_a_small_sphere_in_water_um2_per_um3": {"400 to 700 nm": 17, "700 to 1350 nm": 5.2}, "mean_interband_ε2_from_800_to_2500_nm": 36}, "structure": {"cell": {"a": 4.528, "b": 6.458, "c": 9.452}, "sites": [["Sc", "2a", 0, 0, 0], ["Sc", "2b", 0.5, 0, 0.232], ["Zr", "2a", 0, 0, 0.5689], ["Zn", "2b", 0.5, 0, 0.7695], ["Zn", "4d", 0, 0.2139, 0.2949], ["Zn", "4e", 0.5, 0.2678, -0.0131]], "relaxed_in": "r²SCAN", "starting_structure": "a calculated one from the Open Quantum Materials Database"}, "ground_state": {"method": "r²SCAN", "program": "dft", "energy_above_hull_meV_per_atom": 82, "magnetic_order": "none"}, "notes_on_the_results": {"notes": ["The free electrons' plasma energy is 3.20 eV (2.7 along a, 3.5 along b and 3.4 along c). The plasmon is given for light polarised along b, where the crystal conducts best. That polarisation's ε₁ first rises through zero at 0.73 eV, but with an ε₂ of 45 that is too damped to count as a plasmon. The lowest zero that is sharp, or has little loss, is the plasmon at 14.03 eV.", "For light polarised along b, the ε₂ of the transitions between bands is already over 1 at 0.3 eV, the lowest energy that is looked at, so no onset is given. A clear window, in which it stays under 1 just above the plasmon, is looked for only where the plasmon lies under 5 eV.", "At 633 nm, by axis, ε is 0.31 + 18i along a, −5.5 + 18i along b and −3.4 + 16i along c. Depending on the polarisation, it reflects 52% along a, 59% along b and 55% along c, a contrast of 7 points.", "The absorption of a small sphere of it in water has no strong, clear peak between 0.5 and 5 eV, but rises to 49 μm² per μm³ by 5 eV. The sphere's plasmon needs ε₁ near −3.5 and a small ε₂.", "From 1.58 eV to 3.00 eV, ε₁ is negative for one polarisation and positive for another, and that is the widest of several such stretches. But to count as hyperbolic it has to be larger in size than ε₂ in both, and no such range is 0.05 eV wide. Within that stretch it comes nearest at 2.37 eV, where ε is 2.2 + 15i along a, −1.8 + 12i along b and −0.47 + 14i along c.", "The remaining notes are on the crystal's structure and ground state.", "The crystal's relaxation moved far from the starting structure."]}, "run_times": {"this_property": ["r²SCAN single point with independent-particle optics (8 atoms, 420 k-points, 210-point k-mesh for the optics, 106 bands, k·p interpolation between the k-points): 2.0 min on 4 vCPUs (Intel Xeon)."]}}